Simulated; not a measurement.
{"formula": "PbO2", "space_group": "I4/m", "property": "relaxed structure and formation energy", "method": {"name": "r²SCAN", "program": "dft", "known_error": "On oxides and halides in our tests, it missed measured formation enthalpies by 0.07 eV per atom and volumes by 1% on average. Its competing phases and elements may have used any of our builds. Put on one zero, their energies agreed within 0.13 meV per atom in nine of ten, but about one magnetic run in fifty ended in another state."}, "notes": ["A learned potential took the relaxation's first steps, and DFT finished it. No distortion of lower symmetry was looked for, except any that an order of spins or orbitals brings, so the crystal may be unstable against one.", "The values with spin–orbit coupling rest on a further run, with no atom moved. All the others leave it out. In our tests on four compounds of Pb, formation energies lay 0.12 eV per atom below measured enthalpies on average without the coupling, and 0.03 below with it.", "The hull is built from a list of measured and predicted phases of these elements, in the same method. Most of those were relaxed by a learned potential and then loosely by DFT, which in a few left the potential's cell as it was.", "Without spin–orbit coupling, which lowers free atoms of Tl, Pb, Bi and Po, the cohesive energy is too high.", "A label such as O1 counts that element's sites, in the structure's order.", "The formation energy is relative to fcc Pb and O₂ molecules."], "caution": "Some of these results are doubtful; see the notes after them.", "values": {"formation_energy_eV_per_atom": -0.888, "energy_above_hull_meV_per_atom": 76, "cohesive_energy_eV_per_atom": 3.72, "band_gap_eV": 0.7, "gap_is_direct": false, "least_direct_gap_eV": 0.87, "density_g_per_cm3": 7.49, "volume_Å3_per_atom": 17.68, "magnetic_order": "none", "formation_energy_with_spin_orbit_eV_per_atom": -0.804, "band_gap_with_spin_orbit_eV": 0.72, "least_direct_gap_with_spin_orbit_eV": 0.87, "dimensions_of_bonding": 3, "is_polar": false, "nearest_neighbours_Å": {"Pb–O": 2.16}, "neighbours": {"Pb": "6 O (1 at 2.16, 4 at 2.19 and 1 at 2.22 Å) [PbO₆ octahedron, angles 79 to 101°]", "O1": "3 Pb (1 at 2.16 and 2 at 2.19 Å)", "O2": "3 Pb (2 at 2.19 and 1 at 2.22 Å)"}, "shortest_distances_of_other_pairs_Å": {"Pb–Pb": 3.38}, "lowest_mixture_of_other_formulas": [{"formula": "Pb2O3", "space_group": "P2_1/c", "share_of_atoms": 0.833, "formation_energy_eV_per_atom": -1.097, "structure_is_from": "the Materials Project"}, {"formula": "O2", "space_group": "C2/m", "share_of_atoms": 0.167, "formation_energy_eV_per_atom": -0.028, "structure_is_from": "the Materials Project"}], "energy_above_that_mixture_meV_per_atom": 30}, "measured": ["Measured on PbO2 (P42/mnm): cohesive energy 3.34 eV per atom (heats of formation).", "Measured on PbO2 (P42/mnm): cohesive energy 232 kcal/mol.", "Measured on PbO2 (P42/mnm): density 9.4 g/cm³ (298 K).", "Measured on PbO2 (β, P42/mnm): density 9.375 g/cm³ (single crystal).", "Measured on PbO2 (tetragonal, P42/mnm): density 9375 kg/m³, or 9.375 g/cm³ (293 K).", "Measured on PbO2 (rutile, P42/mnm): formation enthalpy -277 kJ/mol (298 K).", "Measured on PbO2 (β, P42/mnm): formation enthalpy -0.9557 eV/atom (298 K).", "Measured on PbO2 (β, tetragonal, P42/mnm): formation enthalpy -276.6 kJ/mol, or -0.9556 eV/atom (298 K).", "Measured on PbO2 (β, P42/mnm): optical gap 1.7 eV.", "Measured on PbO2 (P42/mnm): volume 13.87 Å³/atom (diffraction).", "Measured on PbO2 (P42/mnm): volume 13.88 Å³/atom (diffraction)."], "structure": {"cell": {"a": 11.205, "c": 3.379}, "sites": [["Pb", "8h", 0.1509, 0.3351, 0], ["O", "8h", 0.0413, 0.6596, 0], ["O", "8h", 0.2893, 0.6559, 0]], "relaxed_in": "r²SCAN", "before_relaxation": {"source": "a calculated one from the Alexandria database", "space_group": "I4/m", "cell": {"a": 11.384, "c": 3.426}, "sites": [["Pb", "8h", 0.1504, 0.3345, 0], ["O", "8h", 0.0419, 0.6604, 0], ["O", "8h", 0.2897, 0.6556, 0]]}}, "notes_on_the_results": {"notes": ["With a gap as narrow as this crystal's, r²SCAN can put the wrong valley lowest, as it does in Ge.", "Through its 6 O, Pb shares edges with 4 Pb, and corners with 4 Pb (Pb–O–Pb 129°).", "The crystal lies 76 meV per atom above another structure of this formula, a measured one (COD 9014175) in space group P4_2/mnm. That structure has a formation energy of −0.964 eV per atom and 14.1 Å³ per atom, and is listed with 12 atoms in its primitive cell. On its own mesh of k-points, that structure's gap is 0.1 eV in r²SCAN (a full calculation, which looks between those k-points, may find it up to 1 eV narrower, or closed).", "No moments survive from a start with parallel spins.", "The band gap is indirect, from the zone-boundary point k = (0.5, 0.5, 0.5) to Γ. The least direct gap lies at Γ. Here k is in the reciprocal axes of the conventional cell.", "At its size, the gap in r²SCAN is typically 20 to 40% too narrow, by our tests, and can be under half the real one."]}, "run_times": {"relaxation_and_ground_state": ["The learned potential PET-MAD, first guess at the structure, which DFT may not use (12 atoms): 8 s on 4 vCPUs (AMD EPYC).", "r²SCAN single point, 3 runs (12 atoms): from 7 s (81 k-points) to 11 s (192 k-points) on 4 vCPUs (AMD EPYC), summing to 28 s.", "r²SCAN relaxation (12 atoms, 81 k-points, 6 steps): 13 s on 4 vCPUs (AMD EPYC).", "r²SCAN single point with band energies (12 atoms, 96 k-points, bands at 114 k-points): 7 s on 16 vCPUs (AMD EPYC).", "r²SCAN single point with band energies (12 atoms, 96 k-points, bands at 22 k-points): 10 s on 4 vCPUs (AMD EPYC).", "r²SCAN+SOC single point with band energies (12 atoms, 81 k-points, bands at 11 k-points): 10 s on 16 vCPUs (AMD EPYC).", "Together these used 8.5 vCPU-minutes."]}}